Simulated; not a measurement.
{"formula": "LaZn3As3", "space_group": "Ama2", "property": "orbital make-up of the electronic states", "method": {"name": "r²SCAN, with Löwdin's projections of the states", "program": "our DFT code", "known_error": "In our tests on 61 crystals, our DFT code and VASP agreed within 0.05 eV on a centre and 1 point on a share nine times in ten, but another choice of orbitals often changes a share by 10 to 60% of itself, and typically moves a centre by 0.1 eV, or by 0.3 for an early metal's d and 0.7 for a metal's p."}, "notes": ["Our DFT code projects the states on free atoms' orbitals, made orthogonal by Löwdin's method, and our own script averages over energy, so counts and shares are approximate.", "A shell's centre is the mean energy of the middle 80% of its filled states, over all its element's atoms, and its marks are the means around their 10% and 90% points. Its count includes its share of the bonds, so a formally empty shell has one too.", "In our tests against measurement (in arXiv:1505.05245 and arXiv:2007.11150), r²SCAN put the d states of Zn and Cd 1.6 to 3.2 eV too high.", "Energies are from the valence-band top, and states are counted down to −12 eV, or −17 for La 5d, Zn 3d, As 4s and As 4p. A shell may have gaps between its marks, so its centre is a mean and needn't be a level. Weight in a distant band can pull a mark far out, and the centre too.", "The shares of the highest filled and the lowest empty state are means over any states that are degenerate with them. Those within 0.3 eV can differ, since a flatter band nearby can outweigh that state.", "The rest of the states lies in shells that aren't named, such as most elements' outer s, or in no orbital, as between the atoms. Most metals' empty p shells aren't projected on, so their neighbours' counts and shares take in part of that weight.", "The d shell of La is wide enough to take in part of the neighbours' states, so its weight in the filled states can be too high.", "The f shell of La is empty in the free atom, so its count is mixed in from other states, and its weight in the filled states depends much on the projection."], "caution": "The crystal's structure or ground state is in some doubt; see the notes after the results.", "structure": {"cell": {"a": 20.613, "b": 7.264, "c": 4.179}, "sites": [["La", "4a", 0, 0, 0], ["Zn", "4b", 0.25, 0.1959, 0.4118], ["Zn", "8c", 0.1315, 0.3316, 0.0067], ["As", "4b", 0.25, 0.365, 0.9059], ["As", "8c", 0.0897, 0.1659, 0.5033]], "relaxed_in": "r²SCAN", "starting_structure": "a guess, made by putting other elements into another crystal's structure, and relaxing or resizing it with learned potentials"}, "values": {"filled_shells": {"La 5d": {"electrons_per_atom": 2.0, "centre_eV": null, "lower_mark_eV": null, "upper_mark_eV": -1.4}, "La 4f": {"electrons_per_atom": 0.2, "centre_eV": -1.78, "lower_mark_eV": -5.3, "upper_mark_eV": -0.7}, "Zn 3d": {"electrons_per_atom": 10.0, "centre_eV": -7.33, "lower_mark_eV": -7.6, "upper_mark_eV": -6.9}, "As 4s": {"electrons_per_atom": 1.7, "centre_eV": -10.96, "lower_mark_eV": -11.7, "upper_mark_eV": -7.0}, "As 4p": {"electrons_per_atom": 4.4, "centre_eV": -2.72, "lower_mark_eV": -5.6, "upper_mark_eV": -1.1}}, "shares_within_0.3_eV_of_the_valence_band_top_percent": {"As 4p": 82, "Zn 3d": 5, "La 4f": 4, "La 5d": 2, "the rest": 6}, "shares_within_0.3_eV_of_the_conduction_band_bottom_percent": {"La 5d": 64, "As 4p": 19, "La 4f": 2, "As 4s": 2, "Zn 3d": 1, "the rest": 11}, "shares_of_the_highest_filled_state_percent": {"As 4p": 84, "Zn 3d": 5, "La 4f": 4, "La 5d": 1, "the rest": 5}, "shares_of_the_lowest_empty_state_percent": {"La 5d": 69, "As 4p": 16, "As 4s": 3, "Zn 3d": 1, "the rest": 11}}, "ground_state": {"method": "r²SCAN", "program": "our DFT code", "energy_above_hull_meV_per_atom": 9, "magnetic_order": "none"}, "notes_on_the_results": {"notes": ["Part of La 5d lies far down, among the s bands, which pull its lower mark down to −10.0 eV, and can pull its centre too, which comes out at −3.45 eV, so neither is given as a value.", "The remaining notes are on the crystal's structure and ground state.", "The crystal lies 9 meV per atom above another structure of this formula, one built by analogy with a form of PuZn₃As₃, in space group R-3.", "In r²SCAN, a gap as narrow as this crystal's is often half the real one, or less."]}, "run_times": {"this_property": ["Our DFT code, r²SCAN single point with density of states (14 atoms, 192 k-points, 675-point k-mesh for the density of states): 47 s on 16 vCPUs (AMD EPYC)."]}}